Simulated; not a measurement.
{"formula": "CuPdCl4", "space_group": "C2/m", "property": "magnetic ground state among collinear orders", "method": {"name": "r²SCAN+U+rVV10 (U = 3 eV on Cu)", "program": "dft", "known_error": "It can choose the wrong order, or give one to a crystal that really has none, and on three antiferromagnets of divalent Cu in our tests, r²SCAN with a U made the strongest coupling 1.3 to 1.9 times the measured one. Its competing phases and elements may have used any of our builds. Put on one zero, their energies agreed within 0.13 meV per atom in nine of ten, but about one magnetic run in fifty ended in another state."}, "notes": ["The moments are spins alone, and a site's is that within a sphere whose radius is about 0.4 of its atom's shortest bond.", "A label such as Cl1 counts that element's sites, in the structure's order.", "In our tests on five chlorides and bromides, the gap in r²SCAN with a U was up to 1.5 eV too narrow.", "Where Cu is beyond divalent, the gap and the moments can be false: r²SCAN with a U gave both to LaCuO₃, whose films are paramagnetic metals (Wang et al., arXiv:2504.07369, 2025)."], "caution": "Some of these results are doubtful; see the notes after them.", "values": {"magnetic_order": "antiferromagnetic", "kind_of_order_is_decided_in_this_method": true, "net_moment_μB_per_formula_unit": 0.0, "site_moments_μB": {"Cu": [0.58, -0.58], "Cl1": [0.08, -0.08], "Cl2": [0.08, -0.08]}, "list_of_orders": [{"order": "the ground state's order (spins opposed in half of the Cu–Cu pairs at 4.94 Å, all at 6.67 Å, all at 7.35 Å and none at 7.38 Å)", "energy_meV_per_magnetic_atom": -13.9}, {"order": "spins opposed in all of the Cu–Cu pairs at 4.94 Å, all at 6.67 Å, none at 7.35 Å and all at 7.38 Å", "energy_meV_per_magnetic_atom": -13.5}, {"order": "spins opposed in none of the Cu–Cu pairs at 4.94 Å, all at 6.67 Å, none at 7.35 Å and all at 7.38 Å", "energy_meV_per_magnetic_atom": -13.4}, {"order": "spins opposed in half of the Cu–Cu pairs at 4.94 Å, none at 6.67 Å, all at 7.35 Å and all at 7.38 Å", "energy_meV_per_magnetic_atom": -1.9}, {"order": "parallel spins", "energy_meV_per_magnetic_atom": 0}]}, "structure": {"cell": {"a": 7.356, "b": 6.588, "c": 6.658, "beta": 116.74}, "sites": [["Cu", "2a", 0, 0, 0], ["Pd", "2c", 0, 0, 0.5], ["Cl", "4i", 0.2372, 0, 0.3635], ["Cl", "4i", 0.239, 0, 0.8725]], "relaxed_in": "r²SCAN+U+rVV10 (U = 3 eV on Cu)", "starting_structure": "a calculated one from the Alexandria database"}, "ground_state": {"method": "r²SCAN+U+rVV10", "program": "dft", "energy_above_hull_meV_per_atom": 54}, "notes_on_the_results": {"notes": ["By their coarse meshes of k-points, the list's energies can be several meV off.", "Spins are opposed in half of the Cu–Cu pairs at 4.94 Å and in all at 6.59 Å. The spins form alternating (1 1 −1) layers, 4.4 Å apart.", "This is the lowest state found from 12 collinear starts. The list's distances and energies, per Cu, are from rougher runs with fewer k-points, on the structure relaxed from parallel spins. With the two compared states relaxed and with the full k-points, this state lies 13.8 meV per Cu below parallel spins. The list leaves out further states, from +0.1 up.", "The electrons with a U may settle in several states, and this is the lowest that a search found in this cell."]}}